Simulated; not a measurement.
{"formula": "Y2CuGe4O12", "space_group": "P-1", "property": "phonon spectrum", "method": {"name": "harmonic phonons by finite displacements in r²SCAN", "program": "The DFT code for the forces and phonopy 4.13 for the interpolation, with our own scripts for the force constants and sums", "known_error": "In our tests of r²SCAN on magnetic insulators, mostly with a U, the highest optical frequency at Γ, without any longitudinal shift, was typically 1% from the measured one and at worst 35% (17 crystals), and the entropy, which lacks the spins' part, up to 22% too low (4)."}, "notes": ["The force constants are from frozen waves at 8 distinct wavevectors, on a superlattice that is at least 9 Å across.", "The LO–TO splitting is from Born charges and ε∞ found by perturbation theory with PBEsol+U, on the crystal as relaxed in PBEsol+U, with a U of 7 eV on Cu, so the longitudinal modes and the highest frequency are less sure than the rest.", "The optical frequencies at Γ are without the shift of the longitudinal modes.", "On a superlattice under 10 Å across the displacements may be off by 5% or more, since it has few of the long waves on which they rest.", "The sums over the modes are given whether or not the crystal survives to each temperature, and leave out anharmonicity, thermal expansion and the spins' part.", "An instability between the calculated wavevectors could be missed, as could a weak one to a uniform strain.", "The Debye temperature is that of a Debye spectrum with the same mean frequency, and can lie far from the usual one, which rests on the sound waves.", "The dispersion's lines are in the reciprocal axes of the conventional cell, and run from Γ up to the wave that doubles the primitive cell. A point with * is interpolated, which is least sure for the lowest branches, and can make a real mode imaginary. At ζ = 0 the longitudinal modes have their shift for that direction. On a superlattice under 10 Å across, a low mode with * can be off by half or more, as one was in our test of HfVGe.", "Wavevectors q are in the reciprocal axes of the conventional cell.", "The remaining notes are on the crystal's structure and ground state.", "r²SCAN can choose the wrong magnetic order, or give one to a crystal that really has none."], "caution": "The crystal's structure or ground state is in some doubt; see the notes after the results.", "structure": {"cell": {"a": 4.921, "b": 7.207, "c": 7.931, "alpha": 66.37, "beta": 87.04, "gamma": 77.26}, "sites": [["Y", "2i", 0.0462, 0.7693, 0.4522], ["Cu", "1a", 0, 0, 0], ["Ge", "2i", 0.4201, 0.3829, 0.7954], ["Ge", "2i", 0.4597, 0.1673, 0.2221], ["O", "2i", 0.2168, 0.4232, 0.6074], ["O", "2i", 0.2272, 0.0656, 0.388], ["O", "2i", 0.2532, 0.7743, 0.1916], ["O", "2i", 0.2483, 0.0067, 0.7982], ["O", "2i", 0.2654, 0.3049, 0.0102], ["O", "2i", 0.4163, 0.6551, 0.7142]], "relaxed_in": "r²SCAN", "starting_structure": "a calculated one from the Open Quantum Materials Database"}, "values": {"has_imaginary_modes": false, "highest_frequency_cm-1": 904, "optical_frequencies_at_gamma_cm-1": [82, 87, 107, 124, 129, 137, 145, 147, 166, 170, 180, 192, 209, 210, 217, 226, 231, 232, 245, 255, 266, 270, 275, 278, 284, 296, 314, 316, 330, 358, 387, 396, 405, 418, 424, 449, 481, 486, 543, 545, 555, 563, 733, 744, 757, 768, 773, 793, 803, 830, 845, 858, 880, 886], "highest_longitudinal_frequency_at_gamma_cm-1": 901, "frequencies_at_zone_boundary_cm-1": {"q = (0, 1/2, 0)": [47, 76, 84, 85, 104, 112, 125, 126, 135, 139, 148, 152, 168, 173, 178, 180, 209, 216, 226, 235, 239, 255, 270, 276, 276, 283, 292, 297, 303, 308, 312, 333, 347, 386, 401, 401, 424, 428, 464, 502, 515, 537, 549, 564, 566, 743, 744, 762, 787, 787, 798, 814, 833, 840, 861, 890, 901], "q = (0, 0, 1/2)": [53, 67, 70, 73, 100, 113, 114, 131, 137, 145, 150, 159, 169, 181, 182, 197, 204, 211, 220, 228, 233, 249, 252, 262, 267, 280, 289, 294, 296, 302, 331, 342, 357, 391, 394, 409, 414, 420, 478, 494, 531, 543, 547, 549, 565, 732, 751, 757, 776, 795, 799, 825, 825, 842, 878, 884, 895], "q = (1/2, 1/2, 1/2)": [57, 75, 85, 100, 107, 112, 124, 129, 133, 139, 146, 159, 159, 174, 187, 190, 193, 203, 208, 230, 232, 242, 245, 264, 279, 284, 292, 305, 309, 317, 328, 343, 346, 392, 399, 415, 434, 437, 454, 483, 497, 516, 520, 566, 570, 737, 742, 756, 766, 781, 793, 816, 844, 854, 858, 887, 889], "q = (0, 1/2, 1/2)": [57, 76, 84, 85, 102, 110, 115, 120, 127, 139, 144, 155, 158, 171, 179, 202, 214, 219, 226, 232, 242, 256, 263, 270, 281, 285, 285, 298, 304, 316, 317, 326, 345, 394, 399, 402, 419, 442, 481, 482, 498, 538, 551, 552, 575, 741, 745, 756, 785, 798, 803, 815, 835, 835, 861, 888, 904], "q = (1/2, 1/2, 0)": [72, 90, 92, 99, 106, 111, 112, 128, 133, 136, 151, 158, 166, 171, 193, 195, 198, 208, 212, 217, 219, 236, 246, 265, 275, 280, 298, 302, 313, 320, 328, 340, 352, 386, 410, 413, 426, 444, 465, 472, 491, 504, 538, 567, 569, 736, 740, 757, 761, 796, 803, 825, 826, 854, 855, 885, 893], "q = (1/2, 0, 1/2)": [72, 81, 89, 96, 103, 117, 128, 131, 135, 142, 145, 146, 157, 172, 189, 196, 207, 209, 216, 221, 230, 240, 243, 251, 252, 275, 286, 302, 311, 316, 327, 342, 354, 392, 406, 413, 418, 448, 474, 474, 495, 506, 531, 557, 575, 738, 752, 760, 768, 776, 796, 827, 843, 853, 857, 883, 885], "q = (1/2, 0, 0)": [84, 86, 92, 103, 111, 119, 129, 131, 138, 143, 147, 149, 159, 162, 174, 180, 185, 204, 216, 229, 233, 242, 254, 255, 269, 284, 288, 300, 305, 319, 323, 334, 367, 379, 410, 413, 421, 426, 470, 491, 503, 505, 525, 560, 575, 739, 752, 755, 777, 796, 796, 807, 821, 849, 879, 883, 888]}, "dispersion_cm-1": {"(ζ, 0, 0)": {"ζ = 0": [0, 0, 0, 82, 87, 107, 124, 129, 138, 145, 148, 166, 171, 180, 202, 209, 210, 218, 230, 232, 245, 253, 264, 269, 270, 275, 278, 287, 296, 314, 317, 339, 358, 391, 396, 405, 419, 424, 451, 481, 487, 543, 555, 561, 563, 743, 744, 760, 773, 793, 803, 830, 845, 849, 862, 881, 886], "ζ = 1/4*": [46, 55, 84, 89, 103, 115, 122, 127, 135, 142, 148, 153, 163, 173, 189, 201, 210, 211, 219, 229, 237, 240, 253, 255, 272, 281, 285, 298, 313, 318, 324, 328, 362, 384, 401, 412, 420, 424, 459, 485, 492, 527, 542, 559, 572, 743, 747, 754, 778, 792, 803, 815, 829, 852, 872, 883, 887], "ζ = 1/2": [84, 86, 92, 103, 111, 119, 129, 131, 138, 143, 147, 149, 159, 162, 174, 180, 185, 204, 216, 229, 233, 242, 254, 255, 269, 284, 288, 300, 305, 319, 323, 334, 367, 379, 410, 413, 421, 426, 470, 491, 503, 505, 525, 560, 575, 739, 752, 755, 777, 796, 796, 807, 821, 849, 879, 883, 888]}, "(0, ζ, 0)": {"ζ = 0": [0, 0, 0, 82, 87, 107, 124, 129, 138, 145, 147, 166, 171, 180, 194, 209, 210, 218, 228, 232, 235, 245, 263, 266, 270, 276, 278, 293, 296, 314, 321, 332, 358, 387, 396, 405, 424, 435, 480, 481, 520, 543, 548, 563, 565, 741, 744, 759, 773, 793, 802, 812, 830, 845, 864, 886, 901], "ζ = 1/4*": [31, 46, 78, 85, 91, 108, 118, 132, 135, 140, 145, 153, 166, 181, 187, 204, 211, 218, 223, 234, 244, 254, 258, 271, 273, 279, 282, 296, 302, 309, 319, 330, 355, 387, 396, 404, 425, 431, 469, 494, 519, 539, 549, 563, 567, 741, 745, 760, 778, 791, 801, 813, 831, 843, 863, 888, 901], "ζ = 1/2": [47, 76, 84, 85, 104, 112, 125, 126, 135, 139, 148, 152, 168, 173, 178, 180, 209, 216, 226, 235, 239, 255, 270, 276, 276, 283, 292, 297, 303, 308, 312, 333, 347, 386, 401, 401, 424, 428, 464, 502, 515, 537, 549, 564, 566, 743, 744, 762, 787, 787, 798, 814, 833, 840, 861, 890, 901]}, "(0, 0, ζ)": {"ζ = 0": [0, 0, 0, 82, 87, 107, 124, 129, 138, 145, 147, 166, 170, 180, 193, 209, 212, 217, 226, 231, 232, 245, 255, 270, 272, 278, 281, 289, 296, 314, 319, 330, 358, 392, 396, 405, 418, 424, 480, 481, 531, 543, 547, 556, 563, 735, 744, 765, 773, 793, 800, 813, 830, 845, 880, 886, 889], "ζ = 1/4*": [28, 40, 67, 82, 87, 112, 117, 126, 138, 146, 149, 159, 166, 183, 188, 203, 207, 217, 229, 231, 237, 242, 255, 259, 271, 279, 284, 288, 302, 305, 329, 334, 358, 391, 396, 407, 416, 421, 477, 489, 531, 545, 546, 552, 564, 733, 747, 762, 775, 794, 800, 816, 831, 843, 879, 885, 892], "ζ = 1/2": [53, 67, 70, 73, 100, 113, 114, 131, 137, 145, 150, 159, 169, 181, 182, 197, 204, 211, 220, 228, 233, 249, 252, 262, 267, 280, 289, 294, 296, 302, 331, 342, 357, 391, 394, 409, 414, 420, 478, 494, 531, 543, 547, 549, 565, 732, 751, 757, 776, 795, 799, 825, 825, 842, 878, 884, 895]}}, "density_of_states": {"bin_width_cm-1": 50, "percent_of_modes": [1, 7, 12, 9, 11, 9, 8, 4, 6, 4, 4, 4, 0, 0, 3, 7, 5, 6, 0]}, "mean_frequency_cm-1": 388, "mean_frequency_by_element_cm-1": {"Y": 191, "Cu": 203, "Ge": 300, "O": 466}, "debye_temperature_of_the_mean_frequency_K": 745, "widest_gap_cm-1": 157, "branch_groups": [{"branches": 33, "range_cm-1": [0, 367], "kinetic_energy_percent": {"O": 46, "Ge": 28, "Y": 17}}, {"branches": 12, "range_cm-1": [379, 575], "kinetic_energy_percent": {"O": 84, "Ge": 12}}, {"branches": 12, "range_cm-1": [732, 904], "kinetic_energy_percent": {"O": 89, "Ge": 11}}], "zero_point_energy_meV_per_atom": 72.2, "vibrational_free_energy_meV_per_atom": {"50 K": 72, "100 K": 70, "200 K": 61, "298 K": 45, "600 K": -41, "1000 K": -208}, "vibrational_entropy_J_per_K_mol_atoms": {"50 K": 1.3, "100 K": 5.0, "200 K": 12.8, "298 K": 19.4, "600 K": 34.0, "1000 K": 45.9}, "isochoric_heat_capacity_J_per_K_mol_atoms": {"50 K": 3.0, "100 K": 8.0, "200 K": 14.6, "298 K": 18.3, "600 K": 22.7, "1000 K": 24.1}, "isochoric_specific_heat_at_298_K_J_per_g_K": 0.481, "mean_on_site_force_constant_N_per_m": {"Y": 239, "Cu": 206, "Ge": 582, "O": 268}, "rms_displacement_along_one_axis_at_298_K_Å": {"Y": 0.08, "Cu": 0.093, "Ge": 0.08, "O": 0.105}, "rms_displacement_along_one_axis_at_0_K_Å": {"Y": 0.036, "Cu": 0.043, "Ge": 0.036, "O": 0.06}, "rms_displacement_by_axis_at_298_K_Å": {"Y": {"a": 0.087, "b": 0.071, "c": 0.083}, "Cu": {"a": 0.094, "b": 0.109, "c": 0.09}, "Ge": {"a": 0.081, "b": 0.079, "c": 0.085}, "O": {"a": 0.109, "b": 0.109, "c": 0.106}}}, "ground_state": {"method": "r²SCAN", "program": "dft", "energy_above_hull_meV_per_atom": 25, "magnetic_order": "ferromagnetic", "kind_of_order_is_decided_in_this_method": false}, "notes_on_the_results": {"notes": ["The zone's boundary is listed only where a wave doubles the cell. The softest mode there has 34% of its kinetic energy on Ge, 27% on O, 25% on Y and 14% on Cu.", "The forces are those of its calculated ferromagnetic order at 0 K.", "The remaining notes are on the crystal's structure and ground state.", "The magnetic order is undecided, since the lowest states are too close to rank with confidence.", "The gap depends on the order: in r²SCAN and on the same k-points, another state, with opposed spins and no net moment, has a gap that is 0.08 eV wider.", "Without a U, the gap in r²SCAN of a compound with moments on an open d shell can be several times too narrow."]}, "run_times": {"this_property": ["r²SCAN single point, 279 runs (spin-polarised): from 17 s (19 atoms, 96 k-points) to 93 s (38 atoms, 48 k-points) on 16 vCPUs (AMD EPYC), summing to 4.0 h.", "PBEsol+U single point, 5 runs (19 atoms, spin-polarised): from 13 s (45 k-points) to 90 s (160 k-points) on 4 vCPUs, summing to 2.4 min.", "PBEsol+U search for the lowest filling of the orbitals, 2 runs (19 atoms, 12 k-points, spin-polarised, light settings): 10 to 15 s each on 4 vCPUs.", "PBEsol+U relaxation (19 atoms, 45 k-points, spin-polarised, 7 steps): 5 s on one H100 GPU.", "PBEsol+U single point with band energies, 3 runs (19 atoms, 160 k-points, spin-polarised): from 38 s (bands at 30 k-points) to 2.7 min (bands at 160 k-points) on 4 vCPUs, summing to 4.3 min.", "PBEsol+U DFPT permittivity and Born charges with their ground state (19 atoms, 72 k-points, 288-point k-mesh for the field's response in a reduced basis, spin-polarised): 3.2 min on one H100 GPU.", "phonopy, phonon spectrum and thermal properties from given force constants (19 atoms): 9 s on 4 vCPUs (AMD EPYC).", "phonopy, phonon density of states from given force constants (19 atoms): 4 s on 4 vCPUs (AMD EPYC).", "phonopy, phonon dispersion from given force constants (19 atoms): 2 s on 4 vCPUs (AMD EPYC).", "Together these used 65 vCPU-hours and 3.3 min of an H100."]}}